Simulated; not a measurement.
{"formula": "KIn3I8", "space_group": "C2/m", "property": "electric field gradients and quadrupole couplings", "method": {"name": "r²SCAN+rVV10", "program": "dft", "known_error": "In our tests on 74 crystals, 83 quadrupole couplings of various elements lay typically 10% from the measured ones, and within 25% four times in five, though small ones can be far off."}, "notes": ["The gradients are for atoms at rest. Vzz is the tensor's principal value of largest size. A coupling is the size of eQVzz/h, for the isotope's tabulated quadrupole moment Q (Stone, IAEA, INDC(NDS)-0833, 2021). A site's number counts its element's sites in the structure's order.", "Spin–orbit coupling is left out, which can move the gradients at and beside In and I. In our tests it moved some heavy elements' by next to nothing, and Bi's in Bi₂Se₃ by over half.", "The remaining notes are on the crystal's structure and ground state.", "The gap of a halide in r²SCAN+rVV10 is typically 25 to 35% too narrow, by our tests."], "caution": "The crystal's structure or ground state is in some doubt; see the notes after the results.", "values": {"sites": {"K": {"Vzz_1e21_V_per_m2": -1.18, "asymmetry": 0.3, "isotope": "39K", "quadrupole_coupling_size_MHz": 1.72, "highest_NQR_line_MHz": 0.873}, "In1": {"Vzz_1e21_V_per_m2": -3.5, "asymmetry": 0.03, "isotope": "115In", "quadrupole_coupling_size_MHz": 65.4, "highest_NQR_line_MHz": 10.9}, "In2": {"Vzz_1e21_V_per_m2": -3.83, "asymmetry": 0.63, "isotope": "115In", "quadrupole_coupling_size_MHz": 71.5, "highest_NQR_line_MHz": 11.5}, "I1": {"Vzz_1e21_V_per_m2": 59.8, "asymmetry": 0.21, "Vzz_axis": "towards a neighbouring In", "isotope": "127I", "quadrupole_coupling_size_MHz": 994, "highest_NQR_line_MHz": 296}, "I2": {"Vzz_1e21_V_per_m2": 59.3, "asymmetry": 0.09, "Vzz_axis": "towards a neighbouring In", "isotope": "127I", "quadrupole_coupling_size_MHz": 987, "highest_NQR_line_MHz": 296}, "I3": {"Vzz_1e21_V_per_m2": 49.8, "asymmetry": 0.12, "Vzz_axis": "towards a neighbouring In", "isotope": "127I", "quadrupole_coupling_size_MHz": 829, "highest_NQR_line_MHz": 248}}}, "structure": {"cell": {"a": 11.475, "b": 8.562, "c": 11.318, "beta": 89.6}, "sites": [["K", "2a", 0, 0, 0], ["In", "2c", 0, 0, 0.5], ["In", "4i", 0.4177, 0, 0.2523], ["I", "4i", 0.3013, 0, 0.4627], ["I", "4i", 0.3081, 0, 0.0394], ["I", "8j", 0.0565, 0.238, 0.2522]], "relaxed_in": "r²SCAN+rVV10", "starting_structure": "a calculated one from the Alexandria database"}, "ground_state": {"method": "r²SCAN+rVV10", "program": "dft", "energy_above_hull_meV_per_atom": 48, "magnetic_order": "none"}, "notes_on_the_results": {"notes": ["By Löwdin's projections, I1's p orbital along the axis of Vzz holds 1.48 electrons, and the two across it 1.88 each on average; I2's p orbital along the axis of Vzz holds 1.50 electrons, and the two across it 1.92 each on average; I3's p orbital along the axis of Vzz holds 1.52 electrons, and the two across it 1.88 each on average. These counts move charge from anions to cations, so they compare only between sites with like neighbours, and to about 0.03 electron. In our tests such counts followed large changes of a gradient, but not always those of about 10%.", "The remaining notes are on the crystal's structure and ground state.", "The crystal's relaxation moved far from the starting structure."]}, "run_times": {"this_property": ["r²SCAN+rVV10 single point with electric field gradients (12 atoms, 96 k-points): 17 s on 16 vCPUs (Intel Xeon).", "r²SCAN+rVV10 single point (12 atoms, 96 k-points): 34 s on 16 vCPUs (Intel Xeon).", "Together these used 14 vCPU-minutes."]}}